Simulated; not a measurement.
{"material": "amorphous Si₇₅La₁₁Ba₈K₆ oxide", "nominal_atomic_percent": {"Ba": 2.88, "K": 2.16, "La": 3.96, "O": 63.96, "Si": 27.03}, "how_its_cells_were_made": "The learned potential PET-MAD-S 1.6 cooled 6 melts of about 100 atoms (starting temperature 3900 to 4500 K) at 85 to 99 K/ps, with its pressure corrected to DFT's, to 45% of their starting temperature, and then to 300 K in a few ps. VASP, in r²SCAN+rVV10 without spin, then relaxed each glass's atoms and volume at 0 K. Springs kept the hot anions from pairing. So fast a quench leaves more disorder than a real glass has, and the composition may really crystallise or unmix.", "cell": "Number 3 of 6. One cell's values scatter about the glass's.", "atoms_in_the_cell": {"Ba": 3, "K": 2, "La": 4, "O": 64, "Si": 27}, "structure": {"method": "A learned potential's quench, last relaxed in r²SCAN+rVV10 by our DFT code.", "cubic_cell_side_angstrom": 11.424, "positions_angstrom": {"Ba": [[9.67, 11.28, 9.17], [6.24, 10.05, 11.16], [2.01, 0.0, 11.22]], "K": [[9.27, 7.99, 6.88], [8.57, 8.88, 2.5]], "La": [[2.85, 10.14, 4.93], [2.99, 7.43, 11.19], [1.25, 6.28, 6.69], [6.9, 1.93, 1.57]], "O": [[10.17, 7.84, 0.16], [5.73, 5.94, 8.02], [4.67, 8.55, 1.2], [0.22, 8.78, 2.17], [0.66, 8.43, 7.71], [10.22, 4.14, 8.38], [6.59, 1.84, 8.16], [7.7, 9.58, 5.04], [0.19, 1.95, 7.46], [8.93, 2.88, 2.22], [4.93, 3.46, 2.65], [5.14, 3.73, 9.33], [1.38, 4.32, 7.83], [9.05, 6.24, 9.7], [5.0, 8.41, 8.2], [0.38, 3.6, 1.05], [2.87, 9.93, 7.6], [2.57, 4.44, 2.04], [2.82, 10.66, 2.56], [2.94, 2.99, 4.25], [3.12, 1.77, 1.87], [0.25, 5.48, 2.91], [2.34, 5.63, 4.83], [4.33, 1.26, 6.71], [2.25, 1.24, 5.7], [1.31, 6.13, 0.56], [0.75, 10.86, 6.56], [7.15, 3.92, 3.74], [9.11, 10.81, 6.88], [1.3, 8.46, 4.66], [0.45, 2.83, 9.91], [6.67, 2.01, 10.75], [8.73, 0.41, 4.38], [5.23, 0.22, 1.65], [1.25, 8.91, 11.2], [3.93, 7.02, 6.23], [7.73, 3.96, 9.23], [10.68, 10.42, 0.4], [10.62, 0.6, 2.5], [8.45, 8.9, 9.84], [11.18, 1.23, 4.97], [5.83, 5.78, 10.74], [3.83, 9.78, 10.08], [6.49, 7.58, 6.1], [7.5, 4.73, 1.23], [10.3, 7.58, 3.97], [9.73, 4.0, 10.93], [6.73, 0.35, 6.09], [3.55, 5.99, 9.49], [10.46, 1.49, 0.06], [10.8, 5.61, 5.5], [5.08, 5.44, 4.5], [5.35, 10.96, 8.31], [4.98, 9.6, 5.4], [3.82, 7.46, 3.53], [5.19, 2.92, 5.24], [6.26, 8.31, 3.44], [0.75, 10.79, 9.13], [7.67, 7.27, 0.36], [10.69, 10.11, 4.2], [8.37, 0.05, 1.02], [5.64, 6.32, 1.89], [9.14, 5.48, 3.27], [4.25, 0.75, 4.1]], "Si": [[4.99, 5.34, 9.37], [8.32, 4.28, 2.64], [10.97, 3.03, 11.25], [8.11, 11.05, 5.69], [3.89, 0.42, 2.52], [9.17, 4.61, 9.53], [5.06, 7.71, 2.5], [9.95, 0.31, 1.07], [10.31, 0.26, 4.04], [5.28, 7.22, 7.14], [5.58, 3.97, 4.1], [1.08, 4.98, 1.63], [6.66, 6.0, 0.68], [3.8, 1.92, 5.25], [0.01, 8.72, 3.78], [11.33, 8.9, 0.6], [1.19, 9.93, 7.87], [8.86, 7.58, 10.64], [3.28, 3.18, 2.7], [10.54, 5.94, 3.97], [0.75, 1.05, 6.23], [4.21, 9.8, 8.52], [3.73, 6.32, 4.72], [6.53, 2.87, 9.41], [0.27, 3.35, 8.34], [5.74, 0.78, 7.28], [6.28, 8.81, 5.01]]}}, "density": {"method": "The volume that VASP's r²SCAN+rVV10 gave after the learned potential's quench.", "known_error": "It was 4% from the measured density (root mean square) in 45 oxide glasses and dense films.", "g_per_cm3": 3.15}, "thermal_conductivity": {"method": "Calculated by the harmonic theory of Allen and Feldman, in r²SCAN+rVV10 without spin, by our plane-wave PAW DFT code. That relaxed the cell's atoms again at its volume, to 0.003 eV/Å, and found its force constants by perturbation theory, at 500 eV and Γ. They were interpolated to 4×4×4 wavevectors, with the long-ranged forces of the Born charges. A mode's diffusivity sums its couplings to the others by the heat flux, and we gave that sum's delta function a Gaussian's standard deviation of 1.3 meV, which is four spacings of the lower half of the modes. The modes have Bose–Einstein statistics, and the structure is frozen at every temperature. Anharmonicity, the long free paths of sound waves, any electrons' heat and a film's interfaces are left out.", "known_error": "It usually reads low, and it failed its check on films. For about 55 bulk oxide glasses at room temperature, it gave a median 0.8 of the measured value, and 0.65 to 1.1 for eight in ten. About a quarter of those were measured as diffusivities, which we multiplied by our own heat capacities. For 19 oxide and nitride films the median was 0.8 too, but that range was 0.5 to 1.6, and it predicted the changes between one laboratory's films no better than assuming none. In–Zn and In–Ga–Zn oxides read 0.45 to 0.75, and no oxide of Hf or Zr could be checked. Other temperatures are nearly unchecked, and the cold values can be much lower still, as Si₃N₄'s was at 100 K.", "cautions": ["Some of these results are doubtful; see the notes after them."], "at_300_k_w_per_m_k": 0.722, "along_x_y_and_z_at_300_k_w_per_m_k": [0.676, 0.754, 0.736], "by_temperature_w_per_m_k": {"100 K": 0.386, "150 K": 0.515, "200 K": 0.605, "250 K": 0.672, "300 K": 0.722, "400 K": 0.793, "500 K": 0.839, "600 K": 0.869}, "notes_on_the_results": {"cautions": ["In this cell, some interpolated modes away from Γ are imaginary, and are left out."]}}, "dielectric_response": {"method": "Perturbation theory in r²SCAN+rVV10 by our DFT code, on a shifted 2×2×2 mesh, with the ions' part from the harmonic modes at Γ. One soft mode can dominate that part in a cell.", "known_error": "These weren't themselves checked against measurements. In 356 oxide cells both constants were a median 2% above those of a method in VASP, whose static constant erred by about 25% against measured oxides. That one was 1.6 to 1.8 times too high for five of nine films with much La or Zr, and only 0.4 to 0.6 of the four highest measured constants, those of Nb₂O₅, SrTa₂O₆, LaLuO₃ and a bismuth borate.", "electronic_dielectric_constant": 2.52, "static_dielectric_constant": 7.02, "mean_born_charges_e": {"Ba": 2.63, "K": 1.2, "La": 3.75, "O": -1.76, "Si": 3.24}}, "run_times": ["r²SCAN+rVV10 relaxation, perturbation theory with a field and Allen–Feldman sums in our DFT code (100 atoms): 505 s on 16 vCPUs (AMD EPYC)."]}